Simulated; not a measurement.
{"formula": "MgNiSn4", "space_group": "I4/mcm", "property": "Bader charges", "method": {"name": "r²SCAN, with Bader's analysis of the density", "program": "our DFT code", "known_error": "In our tests on over 100 crystals, our DFT code's and VASP's mean charges of an element differed by 0.01 e in the median, and by about 0.3 e at most, in perchlorates, where our DFT code's match a calculation with all the electrons."}, "notes": ["A Bader charge is not an oxidation state: in a salt it's usually smaller, and in an alloy it also counts how the atoms share the space.", "Our own script averages the atoms' charges, and gives any maximum of the density on a bond between two like atoms of a non-metal or metalloid to those atoms.", "Electrons between the atoms, as in an electride, count as an atom's unless the density has a maximum there.", "The values leave out spin–orbit coupling.", "The remaining notes are on the crystal's structure and ground state.", "r²SCAN puts grey tin, the reference for Sn, about 0.1 eV per atom too far below white tin, the metal (against the real difference in Mehl et al., arXiv:2010.07168). So a metal's formation energy can be about 0.1 eV too high for each Sn atom, as our fit to measured intermetallics also finds, with a wide scatter. That changes its energy above the hull only where elemental Sn is a competing phase."], "values": {"mean_charges_e": {"Mg": 1.53, "Ni": -0.5, "Sn": -0.26}, "mean_basin_volumes_Å3": {"Mg": 7.2, "Ni": 15.7, "Sn": 27.9}}, "structure": {"cell": {"a": 6.547, "c": 12.565}, "sites": [["Mg", "4c", 0, 0, 0], ["Ni", "4a", 0, 0, 0.25], ["Sn", "16l", 0.1627, 0.6627, 0.1456]], "relaxed_in": "r²SCAN", "starting_structure": "a calculated one from the Alexandria database"}, "ground_state": {"method": "r²SCAN", "program": "our DFT code", "energy_above_hull_meV_per_atom": 142, "magnetic_order": "none"}, "run_times": {"this_property": ["Our DFT code, r²SCAN single point with Bader charges (12 atoms, 392 k-points): 31 s on 4 vCPUs (AMD EPYC)."]}}